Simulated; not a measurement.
{"formula": "Sc2AgSn", "space_group": "Fm-3m", "property": "plasma frequency and Fermi velocity", "method": {"name": "r²SCAN", "program": "The DFT code and BoltzTraP2 26.3.1", "known_error": "In our tests on 28 metals, its plasma frequencies missed the measured ones by 13% in the median and were mostly too high, most of all in the magnets Fe and FeSn, at 1.7 and 2.6 times the measured."}, "notes": ["BoltzTraP2 interpolated the bands from 220 irreducible k-points. The sums over the Fermi surface are at 300 K, without spin–orbit coupling. The plasma frequency is Drude's, unscreened. All electrons are taken to have one mean free path λ, which isn't calculated. Correlations that make electrons heavier are left out.", "These are the figures of the magnetic order that is given, and can change much with that order.", "The remaining notes are on the crystal's structure and ground state.", "r²SCAN can give a metal moments that are too large, or that the real one lacks, and can choose the wrong order."], "structure": {"cell": {"a": 6.968}, "sites": [["Sc", "8c", 0.25, 0.25, 0.25], ["Ag", "4a", 0, 0, 0], ["Sn", "4b", 0.5, 0.5, 0.5]], "relaxed_in": "r²SCAN", "starting_structure": "a calculated one from the Alexandria database"}, "values": {"plasma_frequency_eV": 2.85, "rms_fermi_velocity_1e5_m_per_s": 3.6, "resistivity_times_mean_free_path_1e-16_ohm_m2": 26.4, "spin_polarisation_of_current_percent": -57}, "ground_state": {"method": "r²SCAN", "program": "dft", "energy_above_hull_meV_per_atom": 73, "magnetic_order": "ferromagnetic"}, "notes_on_the_results": {"notes": ["The mean plasma frequency is 1.33 eV for the majority spin and 2.53 eV for the minority spin, which add in squares. In these sums the two spins have 0.29 and 0.21 states per eV and atom, with root-mean-square velocities of 2.20 and 4.90 × 10⁵ m/s. With one relaxation time, the current's spin polarisation is 57%, in favour of the minority spin."]}, "run_times": {"this_property": ["r²SCAN single point with band energies, 2 runs (4 atoms, 14×14×14 k-mesh, spin-polarised): 28 s (bands at 45 k-points) and 31 s (bands at 84 k-points) on 4 vCPUs (Intel Xeon).", "r²SCAN single point with band energies, 3 runs (4 atoms, 14×14×14 k-mesh, spin-polarised): from 6 s to 10 s (both of those: bands at 320 k-points) on 16 vCPUs, summing to 23 s.", "BoltzTraP2, band interpolation and Boltzmann transport, 3 runs (4 atoms, 6 bands): from 8 s (45 irreducible k-points) to 10 s (220 irreducible k-points) on 4 vCPUs (AMD EPYC), summing to 28 s.", "Together these used 12 vCPU-minutes."]}}